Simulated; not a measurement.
{"material": "P6₃/mmc CrSb(0001) on C2/m TaSb₂(20-1)", "family": "joints between two conductors", "design": {"substrate": "TaSb2", "film": "CrSb", "fit": 1}, "method": "One abrupt interface between two stoichiometric slabs in vacuum, at 0 K, with the film strained to the substrate. Indices are on the axes of each space group's standard setting. Each crystal was relaxed beforehand in r²SCAN+rVV10 in VASP. The learned potential PET-MAD ranked its faces and endings, and with D3 chose the arrangement, and but for magnetic metals and some other magnets set the film's thinning and inner displacements and each slab's far face, which DFT holds as they are. r²SCAN+rVV10 in our DFT code (PAW, 480 eV, dipole correction) relaxed up to 6 Å on each side of the interface, and the same atoms of each slab alone, for up to three pairs of endings. The values are those of the pair with the highest work of separation less the cost of its two cuts, which is the potential's less what the bare slabs gain in DFT.", "check_against_measurements": {"summary": "The works were compared with published values for 30 pairs. The 6 pairs of solid elements, whose values rest on estimated surface energies, were 0.27 J/m² off (root mean square), but the 24 of a metal on a carbide, nitride or boride, mostly measured as liquid drops and then raised by 28% (the median by which the solid metals' calculated surface energies exceed their liquids' measured surface tensions), were 1.3 J/m² too high on average, and their differences hardly beat predicting none (1.15 against 1.26 J/m²). The work functions of 41 faces, nearly all of elements, were 0.31 eV off, and 0.11 eV too low on average. Works between other compounds, and the distance, are unchecked. About a fifth of the library was added after this comparison: most of its magnets, ordered alloys and semimetals, every crystal of over 24 atoms, and those with Pr, Nd or a noble gas.", "properties": {"work of separation": {"bar": "missed, with an error in a change of 1.18 J/m², against a bar of 0.45 and 1.44 for predicting no change", "least_change_taken_as_resolved": "1.45 J/m²"}, "contact potential": {"bar": "missed, with an error in a change of 0.41 eV, against a bar of 0.30 and 0.82 for predicting no change", "least_change_taken_as_resolved": "0.45 eV"}}}, "warnings": ["r²SCAN often makes a magnetic metal's moments too large, as it may CrSb's.", "Nothing tests how far the two crystals would react in time, or whether this interface could be grown. Other faces, endings or oxygen contents can give very different values."], "caution": "Some of these results are doubtful; see the notes after them.", "substrate": {"formula": "TaSb2", "space_group": "C2/m", "lattice_lengths_A": [10.245, 3.672, 8.328], "face": "(20-1)", "cells_in_the_ending": 1, "outer_planes_before_relaxing": "Sb, Sb at 0.3 Å, Ta at 1.0 Å, Ta at 2.1 Å", "on_the_relaxed_bare_face": "each element's outermost atom lies at a depth of 0.0 Å for Sb and 1.0 Å for Ta", "bare_work_function_eV": 4.88}, "film": {"formula": "CrSb", "space_group": "P6_3/mmc", "lattice_lengths_A": [4.161, 4.161, 5.501], "face": "(0001)", "cells_in_the_ending": 1, "outer_planes_before_relaxing": "Cr, Sb at 1.4 Å, Cr at 2.8 Å", "on_the_relaxed_bare_face": "each element's outermost atom lies at a depth of 0.0 Å for Cr and 1.3 Å for Sb", "space_group_note": "The group is that without the spins. The cell was relaxed in a magnetic order of lower symmetry.", "note": "The lattice lengths are the unstrained crystal's, and the bare levels the strained film's.", "bare_work_function_eV": 3.42}, "fit": "7 cells of CrSb(0001) on 4 of TaSb₂(20-1), with [1-100] along [010], in 106.3 Å² and 142 atoms; the film is strained by +1.9% and −0.7% in the plane and −0.7% along its normal", "values": {"work_of_separation_J_per_m2": 1.81, "shortest_distance_across_A": 2.59, "contact_potential_eV": -1.46}, "standard_errors": {}, "definitions": {"work_of_separation_J_per_m2": "The energy to part the interface into two relaxed slabs, with the film still strained.", "shortest_distance_across_A": "The shortest distance between an atom of the substrate and one of the film.", "contact_potential_eV": "The film's work function less the substrate's, on the bare faces that join."}, "search": ["the learned potential PET-MAD, with D3's dispersion, relaxed 32 placings of 2 pairs of endings, and has a work of separation of 2.84 J/m² for this one", "TaSb₂ ends, before relaxing and in one cell of its face, in Sb, Sb at 0.3 Å, Ta at 1.0 Å, Ta at 2.1 Å", "CrSb ends, before relaxing and in one cell of its face, in Cr, Sb at 1.4 Å, Cr at 2.8 Å", "the potential has no spin, and was given V in place of Cr", "in the search, magnetic CrSb kept its bulk's structure throughout"], "other_endings": [], "bonding": "shortest distance across 2.59 Å (Cr–Sb, the film's atom first); contacts within 1.17 times their covalent radii and 0.7 Å of both atoms' shortest: Cr–Sb 13.2 per nm² at 2.59–3.13 Å, Cr–Ta 2.8 per nm² at 3.17–3.22 Å", "magnetism": ["bulk CrSb is antiferromagnetic, with 3.4 µB on Cr, which came lowest from 6 collinear starts in VASP's r²SCAN before it was relaxed, by 107 meV for each magnetic atom; longer and non-collinear orders weren't tried, and the real crystal's may differ", "in our DFT code's spheres, which differ from VASP's, its magnetic atoms nearest the interface have 3.4 to 3.7 µB on Cr, against 3.9 µB on Cr at the bare face; inside the slab they have 3.2 µB on Cr", "CrSb's cells are counted as magnetic ones, and its slab's moments needn't cancel", "with spins started as in the bulk, the joined cell has 21.4 µB, and its parts 27.8"], "moments_of_the_structures_atoms_bohr_magnetons": [0.0, 0.01, 0.0, 0.0, 0.0, -0.0, -0.0, 0.0, -0.0, -0.02, -0.0, 0.0, -0.0, 0.0, -0.03, -0.09, -0.05, -0.06, 0.0, 0.0, 0.0, 0.0, 0.0, -0.0, 0.0, 0.0, -0.0, -0.0, -0.0, -0.0, 0.0, 0.01, 0.02, -0.03, -0.07, -0.05, 0.0, 0.0, 0.0, 0.0, -0.0, -0.0, -0.0, 0.0, -0.0, 0.0, -0.0, 0.0, 0.01, 0.0, 0.04, -0.0, -0.11, -0.04, 0.0, 0.0, 0.0, 0.0, -0.0, -0.0, 0.0, 0.0, -0.0, -0.0, -0.0, 0.0, 0.0, -0.01, 0.01, -0.17, -0.04, -0.04, -0.29, 3.18, 0.03, -3.25, -0.02, 3.23, -0.01, -3.24, -0.01, 3.36, -0.29, 3.18, 0.03, -3.25, -0.02, 3.22, -0.0, -3.14, 0.0, 3.5, -0.29, 3.18, 0.03, -3.25, -0.02, 3.21, -0.01, -3.2, -0.03, 3.48, -0.28, 3.18, 0.03, -3.25, -0.01, 3.19, 0.0, -3.07, 0.01, 3.68, -0.29, 3.18, 0.03, -3.26, -0.02, 3.18, -0.01, -3.15, -0.05, 3.41, -0.29, 3.18, 0.03, -3.25, -0.02, 3.23, 0.0, -3.18, -0.0, 3.57, -0.29, 3.18, 0.03, -3.25, -0.02, 3.22, -0.01, -3.22, -0.02, 3.48], "structure": {"cell_A": [[7.344, 0.0, 0.0], [-3.672, 14.468, 0.0], [0.0, 0.0, 40.96]], "symbols": "Sb Sb Ta Ta Sb Sb Sb Sb Ta Ta Sb Sb Sb Sb Ta Ta Sb Sb Sb Sb Ta Ta Sb Sb Sb Sb Ta Ta Sb Sb Sb Sb Ta Ta Sb Sb Sb Sb Ta Ta Sb Sb Sb Sb Ta Ta Sb Sb Sb Sb Ta Ta Sb Sb Sb Sb Ta Ta Sb Sb Sb Sb Ta Ta Sb Sb Sb Sb Ta Ta Sb Sb Sb Cr Sb Cr Sb Cr Sb Cr Sb Cr Sb Cr Sb Cr Sb Cr Sb Cr Sb Cr Sb Cr Sb Cr Sb Cr Sb Cr Sb Cr Sb Cr Sb Cr Sb Cr Sb Cr Sb Cr Sb Cr Sb Cr Sb Cr Sb Cr Sb Cr Sb Cr Sb Cr Sb Cr Sb Cr Sb Cr Sb Cr Sb Cr Sb Cr Sb Cr Sb Cr", "substrate_atoms": 72, "positions_from_the_learned_potential_A": [[-0.01, 6.51, 6.77], [-0.0, 2.45, 7.02], [1.83, 4.56, 7.88], [-0.0, 0.16, 8.94], [1.83, 2.24, 9.49], [-0.0, 5.35, 9.92], [1.84, 7.21, 11.86], [1.84, 3.08, 12.18], [-0.0, 5.16, 12.82], [1.84, 0.8, 13.96], [-0.0, 2.88, 14.6], [1.84, 5.99, 14.92], [1.75, 0.62, 16.82], [-0.08, 3.64, 17.37], [1.85, 5.75, 17.87], [-0.06, 1.25, 18.99], [1.7, 3.53, 20.0], [-0.08, 6.32, 19.97], [-1.84, 13.74, 6.77], [-1.84, 9.69, 7.02], [-0.01, 11.8, 7.88], [-1.84, 7.39, 8.94], [-0.01, 9.47, 9.49], [-1.84, 12.58, 9.92], [-0.0, 14.44, 11.86], [0.0, 10.31, 12.18], [-1.84, 12.39, 12.82], [0.0, 8.04, 13.96], [-1.84, 10.11, 14.6], [0.0, 13.22, 14.92], [0.08, 7.83, 16.87], [-1.71, 10.91, 17.28], [-0.1, 13.11, 17.79], [-1.68, 8.6, 18.95], [0.16, 10.28, 20.33], [-1.93, 13.93, 20.13], [3.67, 6.51, 6.77], [3.67, 2.45, 7.02], [5.5, 4.56, 7.88], [3.67, 0.16, 8.94], [5.5, 2.24, 9.49], [3.67, 5.35, 9.92], [5.51, 7.21, 11.86], [5.51, 3.08, 12.18], [3.67, 5.16, 12.82], [5.51, 0.8, 13.96], [3.67, 2.88, 14.6], [5.51, 5.99, 14.92], [5.46, 0.6, 16.86], [3.74, 3.68, 17.37], [5.57, 5.82, 17.7], [3.48, 1.31, 18.88], [5.27, 2.17, 20.73], [3.94, 6.58, 19.74], [1.83, 13.74, 6.77], [1.83, 9.69, 7.02], [3.67, 11.8, 7.88], [1.83, 7.39, 8.94], [3.67, 9.47, 9.49], [1.83, 12.58, 9.92], [3.67, 14.44, 11.86], [3.67, 10.31, 12.18], [1.84, 12.39, 12.82], [3.67, 8.04, 13.96], [1.84, 10.11, 14.6], [3.67, 13.22, 14.92], [3.7, 7.85, 16.85], [1.78, 10.9, 17.33], [3.7, 12.99, 17.79], [1.91, 8.53, 19.0], [3.85, 10.71, 19.62], [1.69, 13.51, 19.79], [0.42, 1.95, 34.19], [2.86, 14.35, 32.83], [-2.03, 14.35, 31.46], [2.86, 14.35, 30.1], [0.42, 1.95, 28.73], [2.86, 14.35, 27.36], [-2.03, 14.35, 26.0], [2.86, 14.35, 24.63], [0.42, 1.95, 23.27], [2.86, 14.35, 21.9], [0.42, 6.08, 34.19], [-0.81, 4.02, 32.83], [1.64, 4.02, 31.46], [-0.81, 4.02, 30.1], [0.42, 6.08, 28.73], [-0.81, 4.02, 27.36], [1.64, 4.02, 26.0], [-0.81, 4.02, 24.63], [0.42, 6.08, 23.27], [-0.81, 4.02, 21.9], [4.09, 4.02, 34.19], [2.86, 1.95, 32.83], [5.31, 1.95, 31.46], [2.86, 1.95, 30.1], [4.09, 4.02, 28.73], [2.86, 1.95, 27.36], [5.31, 1.95, 26.0], [2.86, 1.95, 24.63], [4.09, 4.02, 23.27], [2.86, 1.95, 21.9], [0.42, 10.22, 34.19], [-0.81, 8.15, 32.83], [1.64, 8.15, 31.46], [-0.81, 8.15, 30.1], [0.42, 10.22, 28.73], [-0.81, 8.15, 27.36], [1.64, 8.15, 26.0], [-0.81, 8.15, 24.63], [0.42, 10.22, 23.27], [-0.81, 8.15, 21.9], [4.09, 8.15, 34.19], [2.86, 6.08, 32.83], [5.31, 6.08, 31.46], [2.86, 6.08, 30.1], [4.09, 8.15, 28.73], [2.86, 6.08, 27.36], [5.31, 6.08, 26.0], [2.86, 6.08, 24.63], [4.09, 8.15, 23.27], [2.86, 6.08, 21.9], [0.42, 14.35, 34.19], [-0.81, 12.28, 32.83], [1.64, 12.28, 31.46], [-0.81, 12.28, 30.1], [0.42, 14.35, 28.73], [-0.81, 12.28, 27.36], [1.64, 12.28, 26.0], [-0.81, 12.28, 24.63], [0.42, 14.35, 23.27], [-0.81, 12.28, 21.9], [4.09, 12.28, 34.19], [2.86, 10.22, 32.83], [-2.03, 10.22, 31.46], [2.86, 10.22, 30.1], [4.09, 12.28, 28.73], [2.86, 10.22, 27.36], [-2.03, 10.22, 26.0], [2.86, 10.22, 24.63], [4.09, 12.28, 23.27], [2.86, 10.22, 21.9]], "relaxed_positions_A": [[-0.01, 6.51, 6.77], [-0.0, 2.45, 7.02], [1.83, 4.56, 7.88], [-0.0, 0.16, 8.94], [1.83, 2.24, 9.49], [-0.0, 5.35, 9.92], [1.84, 7.21, 11.86], [1.84, 3.08, 12.18], [0.0, 5.16, 12.82], [1.84, 0.8, 13.96], [0.0, 2.88, 14.6], [1.84, 5.99, 14.92], [1.82, 0.61, 16.88], [-0.08, 3.69, 17.35], [1.82, 5.78, 17.87], [-0.08, 1.33, 18.96], [1.7, 3.5, 19.89], [-0.08, 6.54, 19.96], [-1.84, 13.74, 6.77], [-1.84, 9.69, 7.02], [-0.01, 11.8, 7.88], [-1.84, 7.39, 8.94], [-0.01, 9.47, 9.49], [-1.84, 12.58, 9.92], [0.0, 14.44, 11.86], [0.0, 10.31, 12.18], [-1.84, 12.39, 12.82], [0.0, 8.04, 13.96], [-1.84, 10.11, 14.6], [0.0, 13.22, 14.92], [0.03, 7.85, 16.89], [-1.77, 10.92, 17.28], [-0.06, 13.03, 17.9], [-1.79, 8.63, 18.94], [0.01, 10.51, 20.11], [-1.88, 13.98, 20.02], [3.67, 6.51, 6.77], [3.67, 2.45, 7.02], [5.5, 4.56, 7.88], [3.67, 0.16, 8.94], [5.5, 2.24, 9.49], [3.67, 5.35, 9.92], [5.51, 7.21, 11.86], [5.51, 3.08, 12.18], [3.67, 5.16, 12.82], [5.51, 0.8, 13.96], [3.67, 2.88, 14.6], [5.51, 5.99, 14.92], [5.49, 0.58, 16.89], [3.7, 3.71, 17.37], [5.5, 5.84, 17.79], [3.63, 1.4, 18.96], [5.47, 2.65, 20.66], [3.77, 6.59, 19.84], [1.83, 13.74, 6.77], [1.83, 9.69, 7.02], [3.67, 11.8, 7.88], [1.83, 7.39, 8.94], [3.67, 9.47, 9.49], [1.83, 12.58, 9.92], [3.67, 14.44, 11.86], [3.67, 10.31, 12.18], [1.84, 12.39, 12.82], [3.67, 8.04, 13.96], [1.84, 10.11, 14.6], [3.67, 13.22, 14.92], [3.65, 7.85, 16.87], [1.83, 10.93, 17.35], [3.73, 13.0, 17.86], [1.87, 8.59, 19.02], [3.77, 10.69, 19.75], [1.8, 13.7, 19.88], [0.41, 2.31, 34.33], [2.86, 14.72, 32.97], [-2.04, 14.72, 31.6], [2.86, 14.72, 30.24], [0.41, 2.31, 28.87], [2.86, 14.72, 27.5], [-2.06, 14.74, 26.11], [2.9, 14.69, 24.71], [0.55, 2.32, 23.38], [2.92, 14.87, 21.97], [0.41, 6.45, 34.33], [-0.81, 4.38, 32.97], [1.64, 4.38, 31.6], [-0.81, 4.38, 30.24], [0.41, 6.45, 28.87], [-0.81, 4.38, 27.5], [1.64, 4.38, 26.11], [-0.8, 4.35, 24.76], [0.41, 6.48, 23.63], [-0.45, 4.51, 21.93], [4.08, 4.38, 34.33], [2.86, 2.31, 32.97], [5.31, 2.31, 31.6], [2.86, 2.31, 30.24], [4.08, 4.38, 28.87], [2.86, 2.31, 27.5], [5.3, 2.3, 26.12], [2.93, 2.33, 24.74], [4.17, 4.46, 23.32], [3.04, 2.29, 21.94], [0.41, 10.58, 34.33], [-0.81, 8.51, 32.97], [1.64, 8.51, 31.6], [-0.81, 8.51, 30.24], [0.41, 10.58, 28.87], [-0.81, 8.51, 27.5], [1.6, 8.53, 26.14], [-0.9, 8.51, 24.81], [0.34, 10.55, 23.61], [-0.67, 8.43, 21.94], [4.08, 8.51, 34.33], [2.86, 6.45, 32.97], [5.31, 6.45, 31.6], [2.86, 6.45, 30.24], [4.08, 8.51, 28.87], [2.86, 6.45, 27.5], [5.28, 6.43, 26.15], [2.9, 6.49, 24.8], [4.12, 8.52, 23.23], [2.61, 6.45, 22.16], [0.41, 14.72, 34.33], [-0.81, 12.65, 32.97], [1.64, 12.65, 31.6], [-0.81, 12.65, 30.24], [0.41, 14.72, 28.87], [-0.81, 12.65, 27.5], [1.6, 12.64, 26.08], [-0.89, 12.67, 24.74], [0.46, 14.69, 23.38], [-0.7, 12.51, 21.97], [4.08, 12.65, 34.33], [2.86, 10.58, 32.97], [-2.04, 10.58, 31.6], [2.86, 10.58, 30.24], [4.08, 12.65, 28.87], [2.86, 10.58, 27.5], [-2.1, 10.59, 26.14], [2.86, 10.56, 24.73], [4.05, 12.57, 23.18], [2.44, 10.42, 21.99]], "largest_force_eV_per_A": 0.043}, "notes_on_the_results": {"warnings": ["TaSb₂ has few states at its Fermi level, which its faces, strain or doping can therefore move, and it's calculated without spin–orbit coupling.", "The joined cell has rearranged, moving an atom of Sb in TaSb₂ by 1.3 Å, and another search could end elsewhere."]}, "run_times": ["structure search with the learned potential PET-MAD and D3 (142 atoms): 165 s on 16 vCPUs (AMD EPYC).", "r²SCAN+rVV10 relaxation of a slab in our DFT code, 4 runs (70 to 142 atoms): 156 to 3,853 s each on 16 vCPUs (Intel Xeon).", "r²SCAN+rVV10 single point of a slab in our DFT code (142 atoms): 486 s on 60 vCPUs (AMD EPYC).", "r²SCAN+rVV10 single point of a slab in our DFT code, 2 runs (70 to 72 atoms): 59 to 138 s each on 16 vCPUs (AMD EPYC, Intel Xeon)."]}